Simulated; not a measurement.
{"formula": "Pt6Ga8Al", "space_group": "R-3", "property": "Bader charges", "method": {"name": "r²SCAN, with Bader's analysis of the density", "program": "our DFT code", "known_error": "In our tests on over 100 crystals, our DFT code's and VASP's mean charges of an element differed by 0.01 e in the median, and by about 0.3 e at most, in perchlorates, where our DFT code's match a calculation with all the electrons."}, "notes": ["A Bader charge is not an oxidation state: in a salt it's usually smaller, and in an alloy it also counts how the atoms share the space.", "Our own script averages the atoms' charges, and gives any maximum of the density on a bond between two like atoms of a non-metal or metalloid to those atoms.", "Electrons between the atoms, as in an electride, count as an atom's unless the density has a maximum there.", "The values leave out spin–orbit coupling."], "structure": {"cell": {"a": 7.364, "c": 15.616}, "sites": [["Pt", "18f", -0.0003, 0.332, 0.0544], ["Ga", "6c", 0, 0, 0.3328], ["Ga", "18f", 0.0019, 0.6727, 0.1187], ["Al", "3a", 0, 0, 0]], "relaxed_in": "r²SCAN", "starting_structure": "a calculated one from the Alexandria database"}, "values": {"mean_charges_e": {"Pt": -1.35, "Ga": 0.75, "Al": 2.1}, "mean_basin_volumes_Å3": {"Pt": 22.3, "Ga": 13.1, "Al": 5.8}}, "ground_state": {"method": "r²SCAN", "program": "our DFT code", "energy_above_hull_meV_per_atom": 22, "magnetic_order": "none"}, "run_times": {"this_property": ["Our DFT code, r²SCAN single point with Bader charges (15 atoms, 448 k-points): 12 s on 16 vCPUs (AMD EPYC)."]}}